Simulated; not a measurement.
{"formula": "InAl2CrS6", "space_group": "C2/c", "property": "electric field gradients and quadrupole couplings", "method": {"name": "r²SCAN", "program": "dft", "known_error": "In our tests on 74 crystals, none a known magnet or with a U, 83 quadrupole couplings lay typically 10% from the measured ones, but small ones can be far off, and in four salts with nearly degenerate d orbitals Fe's Mössbauer splittings were mostly 1.6 to 3 times too large."}, "notes": ["The gradients are for atoms at rest. Vzz is the tensor's principal value of largest size. A coupling is the size of eQVzz/h, for the isotope's tabulated quadrupole moment Q (Stone, IAEA, INDC(NDS)-0833, 2021). A site's number counts its element's sites in the structure's order.", "Spin–orbit coupling is left out, which can move the gradients at and beside In. In our tests it moved some heavy elements' by next to nothing, and Bi's in Bi₂Se₃ by over half.", "The gradients are those of the magnetic state, whose order, uneven filling of the orbitals or slight distortion can give a site a gradient or an asymmetry that the structure's symmetry forbids. Where it makes a site's atoms differ, the largest is given. An NQR line leaves out the hyperfine field of that order, which would split it.", "The remaining notes are on the crystal's structure and ground state.", "r²SCAN can choose the wrong magnetic order, or give one to a crystal that really has none."], "caution": "Some of these results are doubtful; see the notes after them.", "structure": {"cell": {"a": 11.897, "b": 10.916, "c": 6.349, "beta": 101.59}, "sites": [["In", "4e", 0, 0.2294, 0.25], ["Al", "8f", 0.1922, 0.0933, 0.8007], ["Cr", "4e", 0, 0.5888, 0.25], ["S", "8f", 0.1096, 0.4198, 0.1169], ["S", "8f", 0.1253, 0.2649, 0.6251], ["S", "8f", 0.1334, 0.0753, 0.1112]], "relaxed_in": "r²SCAN", "starting_structure": "a calculated one from the Alexandria database"}, "values": {"sites": {"In": {"Vzz_1e21_V_per_m2": -6.78, "asymmetry": 0.09, "isotope": "115In", "quadrupole_coupling_size_MHz": 126, "highest_NQR_line_MHz": 21.1}, "Al": {"Vzz_1e21_V_per_m2": -1.0, "asymmetry": 0.95, "Vzz_axis": "towards a neighbouring S", "isotope": "27Al", "quadrupole_coupling_size_MHz": 3.56, "highest_NQR_line_MHz": 0.948}, "Cr": {"Vzz_1e21_V_per_m2": -0.41, "asymmetry": 0.8, "isotope": "53Cr", "quadrupole_coupling_size_MHz": 1.48, "highest_NQR_line_MHz": 0.817}, "S1": {"Vzz_1e21_V_per_m2": 3.55, "asymmetry": 0.72, "isotope": "33S", "quadrupole_coupling_size_MHz": 5.96, "highest_NQR_line_MHz": 3.23}, "S2": {"Vzz_1e21_V_per_m2": -9.75, "asymmetry": 0.21, "isotope": "33S", "quadrupole_coupling_size_MHz": 16.4, "highest_NQR_line_MHz": 8.24}, "S3": {"Vzz_1e21_V_per_m2": -11.8, "asymmetry": 0.11, "isotope": "33S", "quadrupole_coupling_size_MHz": 19.8, "highest_NQR_line_MHz": 9.91}}}, "ground_state": {"method": "r²SCAN", "program": "dft", "energy_above_hull_meV_per_atom": 45, "magnetic_order": "ferromagnetic", "kind_of_order_is_decided_in_this_method": false}, "notes_on_the_results": {"notes": ["By Löwdin's projections, Al's p orbital along the axis of Vzz holds 0.54 electrons, and the two across it 0.51 each on average. These counts move charge from anions to cations, so they compare only between sites with like neighbours, and to about 0.03 electron. In our tests an imbalance of under 0.2 electron followed the gradient poorly.", "Where the asymmetry is near 1, Vzz's sign and axis say little.", "The remaining notes are on the crystal's structure and ground state.", "The magnetic order is undecided, since the lowest states are too close to rank with confidence.", "The gap depends on the order: in r²SCAN and on the same k-points, another state, with opposed spins and no net moment, has a gap that is 0.07 eV wider.", "Without a U, the gap in r²SCAN of a compound with moments on an open d shell can be several times too narrow."]}, "run_times": {"this_property": ["r²SCAN single point with electric field gradients (20 atoms, 96 k-points, spin-polarised): 26 s on 16 vCPUs (AMD EPYC).", "r²SCAN single point (20 atoms, 96 k-points, spin-polarised): 39 s on 16 vCPUs (AMD EPYC).", "Together these used 17 vCPU-minutes."]}}